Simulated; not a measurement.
{"property": "adsorption energy", "adsorbate": "InMe3", "adsorbate_name": "trimethylindium", "adsorbate_formula": "C3H9In", "surface": "bare CoSi₂(111), ending in a Si–Co–Si trilayer", "series": ["Adsorption of the compounds MMe3 on bare CoSi₂(111), ending in a Si–Co–Si trilayer, changing the central atom M", "Adsorption of InMe3 on bare silicides and aluminides, changing the compound"], "definition": "The energy of the slab with one adsorbate, less those of the relaxed clean slab and the free adsorbate, so that a negative one means binding. It has no zero-point, thermal or spin–orbit term.", "method": "Plane-wave PAW DFT, with a dipole correction and Gaussian smearing of 0.2 eV, extrapolated to none. r²SCAN+rVV10 relaxed the slabs at a cutoff of 570 eV with a shifted 3×3 mesh. rev-vdW-DF2 and vdW-DF2 each relaxed the lowest structure and its references again, with no search of its own (so a looser form may be lower in it) and with the slab scaled to its own lattice, at 510 eV (570 for vdW-DF2). The free adsorbate is in a box, at Γ with 0.01 eV of smearing, relaxed from a conformer that the learned potential OrbMol chose. The DFT code's cutoffs are the middle of a smooth edge, and its single points have its search for lower electronic states. The slab's runs have no spin.", "slab": "The slab was cut from the bulk crystal, with 3 Si–Co–Si trilayers. The lowest is held at the bulk's places. Its cell has 54 Si and 27 Co, and one adsorbate on one side, which is 0.91 per nm².", "search": "The learned potential PET-MAD with D3 and another learned potential proposed poses from 240 starts and 48 further moves. DFT took a few steps in 20 trials, and went on to relax 12. The search was for the whole molecule, and didn't look for its reactions, whose products may lie much lower. Whichever whole structure was lowest was relaxed further, with a tolerance of 0.005 eV/Å, and 2 that then reacted were dropped, with any similar ones. Starts were put in contact, so a barrier may lie between the gas and a structure here.", "known_errors": "This sort of face wasn't checked against measurements. On others r²SCAN+rVV10 mostly bound small adsorbates too strongly, with mean errors of 23% for atoms, radicals and CO on bare metals, 31% for other molecules there and 41% on bare conducting compounds. Against the RPA on its own structures, on Cu, Ru, Mo and TiN, r²SCAN+rVV10 bound molecules more strongly by 0.42 eV on average (44%, in 38 cases), and atoms and radicals by 0.45 eV (12%, in 17). rev-vdW-DF2 did so by 21% and 13%. In 70 random cases, two searches that were at least as thorough as this one differed by over 0.05 eV in five (by up to 1.2 eV, or about 50%), and in a sixth only one of them found a minimum with the molecule whole. So a lower structure is missed in a few per cent or more. In 25 cases, 1.3 to 2 times the area moved the energy by 0.02 eV on average (1%), and 0.19 at most. On ten metallic faces two more held layers moved CO's and O's energies by 0.06 eV on average (2%), and by 0.13 at most.", "outcome": "Each start reacted when DFT relaxed it, or ended in or near a structure that reacted when it was relaxed further, so there is no value for the whole adsorbate. The rest is for the lowest product of those starts or of the same at other sites, which needn't be the lowest that there is.", "energy_of_that_product_eV": {"r²SCAN+rVV10": -3.81, "rev-vdW-DF2": -3.18, "vdW-DF2": -2.54}, "agreement": "The 3 functionals agree on the sign. They span 1.27 eV, or 33% of r²SCAN+rVV10's value.", "in_r²SCAN+rVV10": {"geometry": {"about": "A bond here is a distance within 0.4 Å of the sum of two covalent radii, or 0.3 Å with H.", "binding": "It is split into CH3In (bonded to the surface's Co and Si), CH3 (bonded to the surface's Co and Si) and CH3 (bonded to the surface's Si). Within the adsorbate 2 In–C bonds opened.", "bonds_to_the_surface": {"adsorbate C (which had bonds to 3 H and 1 In) to surface Si": {"ang": [1.9, 1.9], "bond_index_ICOBI": [0.84, 0.88]}, "adsorbate In (which had bonds to 3 C) to surface Si": {"ang": [2.71, 2.71, 2.73], "bond_index_ICOBI": [0.58, 0.57, 0.56]}, "adsorbate In (which had bonds to 3 C) to surface Co": {"ang": [2.9, 3.04, 3.05], "bond_index_ICOBI": [0.16, 0.13, 0.12]}, "adsorbate H (which had bonds to 1 C) to surface Co": {"ang": [1.82], "bond_index_ICOBI": [0.07]}, "adsorbate C (which had bonds to 3 H and 1 In) to surface Co": {"ang": [2.3], "bond_index_ICOBI": [0.14]}}, "height_of_its_lowest_C_over_the_outermost_Si_ang": 1.55, "its_most_changed_bonds_free_and_adsorbed_ang": {"C–H": [[1.09, 1.147], [1.092, 1.088], [1.089, 1.092], [1.091, 1.088]]}, "largest_move_in_the_slab_but_for_H_ang": {"Co": 0.23}, "shortest_distance_to_its_periodic_images_ang": 5.56}, "rVV10's_term_within_the_whole_eV": -0.53, "bader_charges_e": {"net_on_the_adsorbate's_atoms": -0.79, "at_its_closest_bonds_before_and_after": {"surface Si": [0.41, 1.09], "adsorbate H (which had bonds to 1 C)": [-0.01, 0.0], "adsorbate C (which had bonds to 3 H and 1 In)": [-0.38, -0.77], "adsorbate In (which had bonds to 3 C)": [1.23, 0.84]}}, "dipole_of_the_free_adsorbate_debye": 0.01, "work_function_clean_and_covered_eV": [5.33, 4.34], "d_band_centre_of_the_clean_site_from_the_fermi_level_eV": {"Co": -1.28}, "other_relaxed_structures": [{"binding": "It is split into CH3In (bonded to the surface's Co and Si) and 2 × CH3 (bonded to the surface's Si). Within the adsorbate 2 In–C bonds opened.", "energy_from_the_same_zero_eV": -3.59}], "structure": {"about": "In Å, from the slab's nearest atom, with z along the outward normal.", "cell_ang": [[11.259, 0.0, 0.0], [-5.629, 9.75, 0.0], [0.0, 0.0, 29.0]], "adsorbate": ["In 0.03 4.41 1.96", "C 0.00 4.27 4.11", "H -0.22 5.26 4.53", "H 0.98 3.94 4.45", "H -0.76 3.56 4.42", "C 1.05 -0.64 1.94", "H 0.75 -1.53 2.49", "H 1.66 0.03 2.55", "H 0.07 -0.05 1.82", "C 3.94 2.15 2.31", "H 4.04 3.17 2.67", "H 4.82 1.58 2.62", "H 3.05 1.70 2.76"], "nearest_atoms_of_the_slab": ["Co 0.00 0.00 0.00", "Si 1.97 -1.13 0.36", "Si 3.80 2.16 0.42", "Si -1.95 -1.11 0.43", "Si 0.01 2.20 0.36", "Si 2.01 5.46 0.44", "Si -1.93 5.46 0.40", "Co 0.05 6.43 -0.13", "Co -1.84 3.28 -0.17", "Co 1.85 3.29 -0.22", "Si 0.01 4.34 -1.12", "Co 5.68 3.27 -0.36", "Si 0.04 -2.14 -1.01", "Si 1.90 1.09 -0.94", "Co 3.79 -0.04 -0.40", "Co 1.91 -3.25 -0.35", "Si 7.52 2.18 0.37", "Si -1.84 1.08 -0.97", "Si 5.65 -1.10 0.36", "Si 0.06 -4.33 0.33", "Si 5.66 1.09 -1.02", "Si 3.77 4.33 -0.98"]}}, "as_the_other_functionals_relaxed_it": {"rev-vdW-DF2": {"lattice_longer_by_percent": 0.8, "bond_from_its_C_to_Si_ang": 1.91}, "vdW-DF2": {"lattice_longer_by_percent": 3.1, "binding": "It is split into CH3In (bonded to the surface's Co) and 2 × CH3 (bonded to the surface's Si). Within the adsorbate 2 In–C bonds opened.", "bond_from_its_In_to_Co_ang": 2.53}}, "orbital_levels_from_the_vacuum_eV": {"about": "An empty level within 1.2 eV of the vacuum is left out.", "r²SCAN+rVV10": {"free_adsorbate": {"highest_filled": -6.04, "lowest_empty": -1.29}}}, "runs_below": "They are those on the slab with its adsorbate, and any that ran out of memory. The references' had like inputs, and are left out with their warnings. The first steps were stopped after six on purpose, which the DFT code can call a failure.", "run_times": ["relaxations with a learned potential, and not DFT (94 atoms): 24 s on one shared H100.", "search for poses with the learned potential PET-MAD-S 1.6.0 and D3 (94 atoms): 1,488 s on 16 vCPUs (AMD EPYC).", "r²SCAN+rVV10 first steps from several poses in the DFT code, 6 runs (94 atoms): 649 to 3,563 s each on 8 vCPUs (AMD EPYC, Intel Xeon).", "r²SCAN+rVV10 relaxation, 13 runs (94 atoms): 152 to 3,878 s each on 8 vCPUs (AMD EPYC, Intel Xeon).", "r²SCAN+rVV10 single point, 6 runs (94 atoms): 454 to 773 s each on 8 vCPUs (AMD EPYC, Intel Xeon).", "rev-vdW-DF2 relaxation (94 atoms): 302 s on 8 vCPUs (AMD EPYC).", "rev-vdW-DF2 single point (94 atoms): 87 s on 8 vCPUs (AMD EPYC).", "vdW-DF2 relaxation (94 atoms): 3,530 s on 8 vCPUs (Intel Xeon).", "vdW-DF2 single point (94 atoms): 150 s on 8 vCPUs (Intel Xeon)."]}